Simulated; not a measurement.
{"formula": "CuAuSeS3", "space_group": "P2_1/m", "property": "spin–orbit splittings at the band edges", "method": {"name": "r²SCAN with spin–orbit coupling", "program": "dft", "known_error": "In our tests on 11 semiconductors with no atom heavier than tellurium, r²SCAN's split-off energies were typically 5% under the measured ones (in Carrier and Wei, arXiv:cond-mat/0403409), while its gaps are usually too narrow, and its spin splittings have had only one test against measurement (Sakano et al., arXiv:1205.3005)."}, "notes": ["The bands, and so the gap, were made self-consistent with spin–orbit coupling, with no atom moved.", "The crystal has an inversion, which with time reversal keeps every level twofold, so no band's spins are split.", "Coordinates of k are in the reciprocal axes of the conventional cell.", "The remaining notes are on the crystal's structure and ground state.", "r²SCAN puts Cu's and Ag's filled d levels too high, so such a compound's gap is typically 0.6 to 1.1 eV too narrow, and can close."], "values": {"r²SCAN_gap_without_the_coupling_eV": 0.52, "r²SCAN_gap_with_the_coupling_eV": 0.55, "valence_top_at": "near k = (0.46, 0, 0.15)", "conduction_bottom_at": "Γ", "valence_spin_splitting_meV": 0, "valence_spin_splitting_coefficient_α_eV_Å": 0, "conduction_spin_splitting_meV": 0, "conduction_spin_splitting_coefficient_α_eV_Å": 0}, "structure": {"cell": {"a": 4.621, "b": 6.937, "c": 7.746, "beta": 96.67}, "sites": [["Cu", "2e", 0.4333, 0.25, 0.3497], ["Au", "2a", 0, 0, 0], ["Se", "2e", 0.6463, 0.25, 0.0762], ["S", "2e", 0.5919, 0.25, 0.6392], ["S", "4f", 0.1271, 0.5137, 0.3071]], "relaxed_in": "r²SCAN", "starting_structure": "a calculated one from the Open Quantum Materials Database"}, "ground_state": {"method": "r²SCAN", "program": "dft", "energy_above_hull_meV_per_atom": 47, "magnetic_order": "none"}, "notes_on_the_results": {"notes": ["Without the coupling, neither edge is a threefold level that lies clear of the other bands, so no split-off energy is given."]}, "run_times": {"this_property": ["r²SCAN+SOC single point with band energies (12 atoms, 60 k-points, with a search for the band edges over many further k-points): 15 s on 16 vCPUs (AMD EPYC)."]}}